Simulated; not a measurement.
{"formula": "Ag2BeSiS4", "space_group": "I-4", "property": "Seebeck coefficient against doping and temperature", "of": {"carriers": "electrons"}, "method": {"name": "Boltzmann equation at a constant relaxation time, on HSE06's bands with spin–orbit coupling, as our own script fitted them to its levels and r²SCAN's", "program": "The DFT code and BoltzTraP2 26.3.1"}, "notes": ["BoltzTraP2 interpolated the bands from 241 k-points that symmetry leaves distinct, and misses further points near the edges by about 2 meV.", "Each mass is that of one parabolic band with as many electrons and the same conductivity or Seebeck coefficient.", "The values without an axis are for grains of all orientations side by side.", "While one sign of carrier conducts, the coefficient depends on how the relaxation time changes with energy, and not on its length. The second set of values has scattering in proportion to the density of states, which in doped crystals missed measurements by more, nearly always falling short, and sometimes had the wrong sign.", "Doping only moves the Fermi level in the static crystal's bands, which is crude at 10²¹ per cm³. Phonon drag and polarons are left out, and whether the crystal can be so doped or so heated isn't calculated.", "The remaining notes are on the crystal's structure and ground state.", "r²SCAN puts Cu's and Ag's filled d levels too high, so such a compound's gap is typically 0.6 to 1.1 eV too narrow, and can close."], "caution": "Some of these results are doubtful; see the notes after them.", "structure": {"cell": {"a": 5.63, "c": 9.646}, "sites": [["Ag", "2a", 0, 0, 0], ["Ag", "2c", 0, 0.5, 0.25], ["Be", "2b", 0, 0, 0.5], ["Si", "2d", 0, 0.5, 0.75], ["S", "8g", 0.1858, 0.25, 0.6232]], "relaxed_in": "r²SCAN", "starting_structure": "a calculated one from the Alexandria database"}, "values": {"net_doping_per_cm3": [1e+18, 1e+19, 1e+20, 1e+21], "seebeck_coefficient_microvolt_per_K": {"300 K": [-323, -146, -62, null], "600 K": [-435, -247, -116, null], "900 K": [-516, -323, -166, null]}, "seebeck_coefficient_with_scattering_by_density_of_states_microvolt_per_K": {"300 K": [-269, -97, -17, null], "600 K": [-355, -166, -40, null], "900 K": [-416, -223, -72, null]}, "seebeck_coefficient_by_axis_microvolt_per_K": {"a": {"300 K": [-323, -146, -63, null], "600 K": [-435, -248, -117, null], "900 K": [-517, -325, -168, null]}, "c": {"300 K": [-324, -146, -61, null], "600 K": [-434, -246, -114, null], "900 K": [-513, -320, -162, null]}}, "conductivity_over_relaxation_time_1e18_per_ohm_m_s": {"300 K": [0.1, 1.0, 8.1, null], "600 K": [0.094, 0.92, 7.8, null], "900 K": [0.084, 0.83, 7.4, null]}, "conductivity_over_relaxation_time_by_axis_1e18_per_ohm_m_s": {"a": {"300 K": [0.1, 1.0, 8.2, null], "600 K": [0.095, 0.93, 8.0, null], "900 K": [0.086, 0.85, 7.6, null]}, "c": {"300 K": [0.1, 0.97, 7.8, null], "600 K": [0.091, 0.89, 7.5, null], "900 K": [0.081, 0.8, 7.1, null]}}, "fermi_level_above_the_conduction_band_bottom_eV": {"300 K": [-0.03, 0.05, 0.23, null], "600 K": [-0.12, 0.01, 0.21, null], "900 K": [-0.25, -0.06, 0.17, null]}, "conductivity_mass_in_electron_masses": {"300 K": [0.27, 0.28, 0.35, null], "600 K": [0.3, 0.31, 0.36, null], "900 K": [0.33, 0.34, 0.38, null]}, "seebeck_mass_in_electron_masses": {"300 K": [0.26, 0.27, 0.45, null], "600 K": [0.32, 0.33, 0.46, null], "900 K": [0.4, 0.41, 0.51, null]}, "highest_power_factor_over_relaxation_time_1e10_W_per_m_K2_s": {"300 K": 3.2, "600 K": 16, "900 K": 38}, "doping_at_that_power_factor_per_cm3": {"300 K": 1e+20, "600 K": 6e+20, "900 K": 7e+20}, "seebeck_coefficient_at_that_power_factor_microvolt_per_K": {"300 K": -56, "600 K": -64, "900 K": -96}, "with_a_coefficient_of_at_least_100_microvolt_per_K": {"highest_power_factor_over_relaxation_time_1e10_W_per_m_K2_s": {"300 K": 2.2, "600 K": 11, "900 K": 33}, "doping_at_that_power_factor_per_cm3": {"300 K": 2e+19, "600 K": 1e+20, "900 K": 5e+20}, "seebeck_coefficient_at_that_power_factor_microvolt_per_K": {"300 K": -101, "600 K": -100, "900 K": -101}}, "gap_of_these_bands_eV": 3.37}, "ground_state": {"method": "r²SCAN", "program": "dft", "energy_above_hull_meV_per_atom": 0, "magnetic_order": "none"}, "notes_on_the_results": {"notes": ["The bands are r²SCAN's, corrected by a fit to HSE06's own levels at 56 k-points. Near the edges the fit misses a point that is left out of it by about 1 meV, on average.", "The bands have a gap of 3.37 eV, against a gap of 2.68 eV in r²SCAN with spin–orbit coupling.", "Within 0.3 eV of their bottom, the conduction bands have minima at Γ (one valley) and at Γ (one valley, 0.16 eV higher).", "A null Seebeck coefficient at one doping is where the Fermi level would lie over 0.5 eV beyond the gap, which wasn't calculated.", "The highest power factor is sought among the dopings of 10¹⁷ to 10²¹ per cm³ that give the coefficient the carriers' own sign, and leave the Fermi level within 0.5 eV of the gap. At 600 and 900 K it is still rising at one of those limits. At 300, 600 and 900 K its coefficient is under 100 μV/K in size, so the carriers' own conduction of heat would leave a poor thermoelectric."], "on_the_method": {"known_error": "In our only tests with gaps over 1 eV in r²SCAN, on three oxides and TiCoSb, whose gaps reach 2.2 eV, it fell short of all 14 measured coefficients, typically by a third."}}, "run_times": {"this_property": ["r²SCAN+SOC single point with band energies, 4 runs (8 atoms, 4×4×4 k-mesh): from 10 s (bands at 39 k-points) to 20 s (bands at 96 k-points) on 16 vCPUs (AMD EPYC), summing to 61 s.", "r²SCAN+SOC single point with band energies, 2 runs (8 atoms, 4×4×4 k-mesh): 15 s (bands at 8 k-points) and 17 s (bands at 13 k-points) on 4 vCPUs (AMD EPYC).", "Gaussian-process model of a hybrid's correction to the bands, 3 runs: 1 to 2 s each on 4 vCPUs, summing to 4 s.", "HSE06+SOC single point with band energies, 2 runs (8 atoms, 32 k-points, light settings): 1.8 min (bands at 20 k-points) and 2.8 min (bands at 28 k-points) on 16 vCPUs (AMD EPYC).", "BoltzTraP2, band interpolation and Boltzmann transport (8 atoms, 12 bands, 241 irreducible k-points): 6 s on 4 vCPUs (AMD EPYC).", "BoltzTraP2, band interpolation and search for valleys (8 atoms, 12 bands, 241 irreducible k-points): 4 s on 4 vCPUs (AMD EPYC).", "Together these used 93 vCPU-minutes."]}}